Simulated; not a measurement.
{"formula": "C13H9NO5", "space_group": "P-1", "property": "refractive index and optical absorption", "method": {"name": "r²SCAN+rVV10 by independent particles, moved to HSE06's gap, without excitons, local fields, phonons or spin–orbit coupling", "program": "dft", "known_error": "In our tests on three crystals of molecules or rare-gas atoms the refractive index was 6 to 9% too high, partly because their relaxed cells are denser than the measured ones."}, "notes": ["Local fields, which are strong in a molecule or a molecular ion, would lower the index most along its bonds, and can halve the birefringence, though they hardly changed a carbonate's.", "The onsets rest on HSE06's gap, which is too narrow in such crystals, and leave out excitons, which lower a real edge and so take back much of that error, or reverse it. In our two tests, that gap lay 0.3 and 0.4 eV above the measured edge of absorption.", "Coordinates of k are in the reciprocal axes of the conventional cell.", "The remaining notes are on the crystal's structure and ground state.", "In a crystal of molecules, the gap in r²SCAN+rVV10 was typically 35 to 45% narrower than by G₀W₀ in our tests."], "structure": {"cell": {"a": 7.291, "b": 7.618, "c": 10.062, "alpha": 77.92, "beta": 86.71, "gamma": 83.73}, "sites": [["C", "2i", 0.0962, 0.373, 0.2618], ["C", "2i", 0.1087, 0.2588, 0.3896], ["C", "2i", 0.1682, 0.5372, 0.246], ["C", "2i", 0.1742, 0.6827, 0.1247], ["C", "2i", 0.1901, 0.3088, 0.4967], ["C", "2i", 0.2473, 0.5884, 0.3531], ["C", "2i", 0.2354, 0.9724, 0.8473], ["C", "2i", 0.2601, 0.4756, 0.48], ["C", "2i", 0.2587, 0.0653, 0.9606], ["C", "2i", 0.2725, 0.9934, 0.0948], ["C", "2i", 0.3016, 0.772, 0.306], ["C", "2i", 0.2826, 0.2571, 0.9207], ["C", "2i", 0.3792, 0.7742, 0.7146], ["H", "2i", 0.0317, 0.3363, 0.1786], ["H", "2i", 0.0537, 0.1292, 0.4052], ["H", "2i", 0.1969, 0.2185, 0.5951], ["H", "2i", 0.2991, 0.0814, 0.162], ["H", "2i", 0.2701, 0.6846, 0.7308], ["H", "2i", 0.2987, 0.3234, 1.0069], ["H", "2i", 0.3203, 0.5139, 0.5643], ["H", "2i", 0.3604, 0.8763, 0.6218], ["H", "2i", 0.513, 0.6969, 0.7113], ["O", "2i", 0.1161, 0.6922, 0.0132], ["O", "2i", 0.1059, 0.0087, 0.7727], ["O", "2i", 0.2905, 0.3408, 0.8036], ["O", "2i", 0.3643, 0.8711, 0.3666], ["O", "2i", 0.3824, 0.8585, 0.8302], ["N", "2i", 0.2616, 0.8206, 0.1641]], "relaxed_in": "r²SCAN+rVV10", "starting_structure": "a measured one from the Crystallography Open Database"}, "values": {"refractive_index_at_long_wavelengths": 1.82, "electronic_permittivity": 3.31, "refractive_index_at_589_nm": 1.89, "refractive_index_at_589_nm_by_polarisation": {"at 31° from a": 1.53, "at 42° from b": 1.92, "at 47° from c": 2.17}, "birefringence_at_long_wavelengths": 0.533, "birefringence_at_589_nm": 0.642, "abbe_number": 14, "onset_of_direct_absorption_at_1_per_μm_eV": 3.75, "onset_above_band_gap_eV": 0.15, "onset_of_direct_absorption_at_10_per_μm_eV": 3.93, "direct_absorption_at_589_nm_per_μm": 0, "efficiency_of_an_ideal_solar_cell_0.5_μm_thick_by_direct_absorption_percent": 0.4}, "ground_state": {"method": "r²SCAN+rVV10", "program": "dft", "energy_above_hull_meV_per_atom": 271, "magnetic_order": "none"}, "notes_on_the_results": {"notes": ["Every transition is moved up by 0.93 eV, which makes the least direct gap 3.74 eV, as in HSE06. The band gap in HSE06 is 3.60 eV, and without phonons nothing is absorbed between the two.", "The transition across r²SCAN+rVV10's least direct gap, at the zone-boundary point k = (0.5, 0, 0.5), is forbidden or nearly so: its Kane energy 2|p|²/m is under 0.01 eV. The first transition at that point whose mean Kane energy is 1 eV or more lies 0.65 eV higher.", "The polarisations' onsets lie close together: their spread, from where one reaches 1 per μm to where all do, is 0.08 eV.", "Up to 11 eV, the mean ε₂, smoothed by 0.1 eV, has peaks of 7.3 at 4.5 eV, 2.3 at 6.4 eV, 1.3 at 7.7 eV and 1.7 at 9.7 eV.", "The remaining notes are on the crystal's structure and ground state.", "Its volume ends 7% smaller than in the measured structure from which it began. The calculation leaves out thermal and zero-point expansion."]}, "run_times": {"this_property": ["HSE06 single point with band energies (56 atoms, 18 k-points, bands at 6 k-points): 32 s on 32 vCPUs (Intel Xeon).", "r²SCAN+rVV10 single point with independent-particle optics (56 atoms, 32 k-points, 229 bands, k·p interpolation between the k-points): 1.8 min on 16 vCPUs (Intel Xeon).", "r²SCAN+rVV10 single point with independent-particle optics (56 atoms, 32 k-points, 1 k-point for the optics, 78 empty bands): 23 s on 16 vCPUs (Intel Xeon).", "Together these used 52 vCPU-minutes."]}}